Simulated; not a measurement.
{"formula": "MnIn2Br6Cl2", "space_group": "C2/m", "property": "Bader charges", "method": {"name": "r²SCAN+U+rVV10 (U = 1.7 eV on Mn), with Bader's analysis of the density", "program": "our DFT code", "known_error": "In our tests on over 100 crystals, our DFT code's and VASP's mean charges of an element differed by 0.01 e in the median, and by about 0.3 e at most, in perchlorates, where our DFT code's match a calculation with all the electrons."}, "notes": ["A Bader charge is not an oxidation state: in a salt it's usually smaller, and in an alloy it also counts how the atoms share the space.", "Our own script averages the atoms' charges, and gives any maximum of the density on a bond between two like atoms of a non-metal or metalloid to those atoms.", "The remaining notes are on the crystal's structure and ground state.", "In our tests on five chlorides and bromides, the gap in r²SCAN with a U was up to 1.5 eV too narrow.", "r²SCAN+U+rVV10 can choose the wrong magnetic order, or give one to a crystal that really has none."], "caution": "The crystal's structure or ground state is in some doubt; see the notes after the results.", "values": {"mean_charges_e": {"Mn": 1.39, "In": 1.5, "Br": -0.52, "Cl": -0.64}, "mean_basin_volumes_Å3": {"Mn": 12.1, "In": 18.5, "Br": 38.5, "Cl": 32.2}}, "structure": {"cell": {"a": 14.033, "b": 7.738, "c": 6.411, "beta": 95.09}, "sites": [["Mn", "2a", 0, 0, 0], ["In", "4i", 0.1714, 0, 0.6121], ["Br", "4i", 0.3445, 0, 0.7145], ["Br", "8j", 0.0778, 0.2443, 0.7658], ["Cl", "4i", 0.1585, 0, 0.2339]], "relaxed_in": "r²SCAN+U+rVV10 (U = 1.7 eV on Mn)", "starting_structure": "a calculated one from the Open Quantum Materials Database"}, "ground_state": {"method": "r²SCAN+U+rVV10", "program": "our DFT code", "energy_above_hull_meV_per_atom": 92, "magnetic_order": "antiferromagnetic"}, "notes_on_the_results": {"notes": ["The remaining notes are on the crystal's structure and ground state.", "The crystal's relaxation moved far from the starting structure."]}, "run_times": {"this_property": ["Our DFT code, r²SCAN+U+rVV10 single point with Bader charges (22 atoms, 64 k-points, spin-polarised): 2.7 min on 16 vCPUs (Intel Xeon)."]}}